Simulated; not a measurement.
{"formula": "Al2CTe", "space_group": "I-42d", "property": "Bader charges", "method": {"name": "r²SCAN, with Bader's analysis of the density", "program": "our DFT code", "known_error": "In our tests on over 100 crystals, our DFT code's and VASP's mean charges of an element differed by 0.01 e in the median, and by about 0.3 e at most, in perchlorates, where our DFT code's match a calculation with all the electrons."}, "notes": ["A Bader charge is not an oxidation state: in a salt it's usually smaller, and in an alloy it also counts how the atoms share the space.", "Our own script averages the atoms' charges, and gives any maximum of the density on a bond between two like atoms of a non-metal or metalloid to those atoms.", "The values leave out spin–orbit coupling.", "The remaining notes are on the crystal's structure and ground state.", "With spin–orbit coupling a gap in r²SCAN is usually too narrow, so it needn't be nearer the real one than the gap without."], "caution": "The crystal's structure or ground state is in some doubt; see the notes after the results.", "structure": {"cell": {"a": 5.453, "c": 10.042}, "sites": [["Al", "8d", 0.1352, 0.25, 0.125], ["C", "4a", 0, 0, 0], ["Te", "4b", 0, 0, 0.5]], "relaxed_in": "r²SCAN", "starting_structure": "a calculated one from the Alexandria database"}, "values": {"mean_charges_e": {"Al": 2.21, "C": -2.93, "Te": -1.49}, "mean_basin_volumes_Å3": {"Al": 6.2, "C": 24.5, "Te": 37.8}}, "ground_state": {"method": "r²SCAN", "program": "our DFT code", "energy_above_hull_meV_per_atom": 103, "magnetic_order": "none"}, "notes_on_the_results": {"notes": ["The remaining notes are on the crystal's structure and ground state.", "Without spin–orbit coupling, a narrow gap in r²SCAN of a compound of Sb, Te, Hg or Tl can be too wide as well as too narrow."]}, "run_times": {"this_property": ["Our DFT code, r²SCAN single point with Bader charges (8 atoms, 245 k-points): 13 s on 4 vCPUs (AMD EPYC)."]}}